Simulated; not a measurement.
{"material": "amorphous SiO₂/largely crystalline HfO₂ with an oxide layer of 75% Be and 25% In", "family": "dipole layers between amorphous silica and largely crystalline hafnia", "design": {"dopant": "In", "codopant": "Be", "share": 75}, "added_cations_1e14_per_cm2": {"Be": 5.44, "In": 1.81}, "method": "Learned potentials made this structure. NEP89 quenched the two films, and PET-MAD relaxed them, and then, with every mass set to 25 u, melted the middle of the stack at 5000 K, held it at 3200 K for 4.5 ps, cooled it to 1400 K in 9 ps and then to 100 K, and relaxed it. r²SCAN at 500 eV (PAW, Γ point, dipole correction) then relaxed it for up to 12 steps, towards 0.12 eV/Å. Atoms tagged 0 stayed where the potentials put them, and those tagged 2 moved as one body. The undoped stacks' and crystalline oxides' values were calculated beforehand in the DFT code, with the same PAW files. A threshold shift is the vacuum step of a blank, which is the same stack with a layer of HfO₂, less this stack's.", "check_against_measurements": "This method missed its check: for six elements, differences between mean shifts were 0.32 V off, where 0.25 was allowed and predicting no change gives 0.44. That supports a large change's direction, and not its size. The other quantities are unchecked. No measured shift was compared for Be. No measured shift was compared for In.", "limits": "There is no silicon channel, gate metal or fixed charge, and the layer was put at the interface by hand. The potentials have no explicit long-range electrostatics. PET-MAD's energies favour large dipoles more than r²SCAN's do, so it probably exaggerates differences between layers. The slab's free faces can set its gap. The melt's height is fixed by an assumed volume for each oxide, which the added thickness mostly repeats.", "note": "This is one small glass. Its step scatters from glass to glass by 0.6 to 1.2 V, depending on the layer, so only the mean of many is a prediction. A state's shares are as the DFT code divides it among the atoms, and another division would give other shares.", "zero_of_the_shifts": "The blank only adds HfO₂ to HfO₂, which should shift nothing, yet its vacuum step lies 0.26 ± 0.05 V from that of the stack with no layer, for an unknown cause. So the zero of these shifts is unsure by about that much, and those from the blank were mostly more negative than the measured ones.", "threshold_shift_of_all_cells_V": {"mean": 0.143, "standard_error": 0.076, "cells": 128, "mean_from_the_stack_with_no_layer": 0.407}, "r2SCAN": {"vacuum_step_hafnia_less_silica_eV": -2.029, "slab_gap_eV": 3.999, "highest_filled_state_shares": {"O": 0.94, "Si": 0.0, "Hf": 0.04, "Be": 0.01, "In": 0.0}, "lowest_empty_state_shares": {"O": 0.54, "Si": 0.02, "Hf": 0.12, "Be": 0.04, "In": 0.28}, "threshold_shift_V": 0.926, "largest_force_left_eV_per_angstrom": 0.113, "dopants": {"Be": {"effective_coordination_number": 3.01, "oxygen_bond_angstrom": 1.573, "share_of_its_oxygens_on_Si": 0.28, "share_of_its_oxygens_on_Hf": 0.78}, "In": {"effective_coordination_number": 4.26, "oxygen_bond_angstrom": 2.086, "share_of_its_oxygens_on_Si": 0.29, "share_of_its_oxygens_on_Hf": 0.71}}, "Si_O_Si_bridges": 44, "oxygens_on_one_Si": 8, "O_O_bonds": 0}, "structure_from_the_learned_potentials": {"cell_angstrom": [10.5, 10.5, 28.0], "elements": "O Si O Si O O Si Si O Si O Si O O O O Si O O O O Si Si O O O Si O O O O O Si O O O O Si O O O O Si O O Si Si Si O O O Si O O Si O O O O O O Si Si O O O O O Si Si Si Si O O O O O Hf O Hf O Hf O O O O Hf O O O Hf O O O Hf Hf O O O O O Hf O O O Hf O O O O O Hf Hf Hf Hf Hf Hf O O Hf O O O O Hf Hf O Hf O O Hf O Hf O O O O Hf Hf Hf O O O O Be O Be Be O O O In O Be Be O O O In O Be", "tags": "11000111100000111010100001100110101010001001010000001100100111111111110012121112111122121221121111122122122212211212212221221212222211112212121111111111111111111", "positions_angstrom": [[1.838, 0.024, 13.255], [6.14, 2.734, 11.105], [5.775, 4.204, 5.57], [0.482, 7.724, 6.213], [7.397, 4.171, 7.58], [2.537, 3.674, 9.972], [5.643, 10.373, 10.846], [4.582, 7.832, 11.861], [7.102, 3.582, 12.114], [7.151, 4.893, 6.133], [1.87, 5.605, 8.448], [2.647, 4.184, 8.459], [4.549, 8.046, 6.471], [10.038, 4.964, 7.444], [6.868, 2.546, 9.656], [7.278, 5.142, 10.05], [6.435, 6.486, 9.815], [0.224, 9.252, 5.669], [7.561, 7.671, 9.75], [6.677, 8.81, 7.584], [5.766, 1.261, 11.63], [1.114, 0.074, 6.121], [10.056, 5.0, 5.813], [2.691, 8.866, 8.374], [0.391, 0.531, 7.49], [2.755, 4.367, 12.553], [3.278, 3.433, 11.392], [0.072, 7.45, 7.789], [1.223, 1.496, 5.34], [10.331, 6.001, 10.012], [0.574, 1.845, 11.918], [8.544, 4.627, 5.309], [3.005, 9.393, 9.886], [0.797, 4.043, 5.333], [3.136, 1.857, 11.785], [3.434, 2.932, 5.624], [6.935, 10.195, 9.9], [5.918, 7.465, 7.102], [4.088, 4.281, 7.723], [10.306, 6.548, 5.331], [4.158, 7.442, 13.372], [8.363, 1.619, 7.674], [0.286, 5.98, 8.469], [9.359, 3.549, 10.884], [2.669, 10.062, 6.175], [8.126, 4.524, 11.295], [9.507, 0.617, 8.297], [7.537, 9.067, 8.93], [5.611, 6.534, 8.394], [2.092, 7.518, 6.161], [8.942, 9.605, 8.402], [4.738, 3.371, 6.527], [8.554, 1.225, 11.98], [9.896, 1.241, 9.714], [7.131, 2.637, 8.064], [1.788, 3.089, 7.586], [8.7, 5.845, 12.056], [5.706, 2.26, 7.297], [6.842, 6.506, 6.165], [5.766, 6.145, 15.083], [4.368, 10.273, 9.837], [9.657, 1.959, 11.119], [4.699, 7.327, 14.926], [5.426, 6.697, 11.071], [4.827, 3.646, 11.007], [3.252, 8.167, 10.958], [5.508, 9.175, 11.933], [1.862, 10.33, 10.588], [1.879, 0.88, 11.863], [10.11, 6.507, 11.526], [1.808, 2.898, 5.949], [3.081, 8.616, 6.809], [0.517, 0.63, 17.028], [2.014, 8.963, 22.687], [8.985, 2.215, 15.426], [5.514, 8.961, 22.683], [4.063, 8.147, 18.324], [0.192, 6.313, 18.499], [2.004, 5.453, 18.966], [3.765, 2.564, 22.249], [6.444, 2.87, 15.708], [5.368, 9.283, 17.44], [9.314, 9.351, 16.486], [1.291, 4.905, 14.876], [3.767, 4.033, 20.858], [7.266, 4.032, 20.867], [5.808, 3.889, 17.197], [2.023, 6.52, 22.632], [1.961, 2.234, 15.266], [0.264, 4.036, 20.871], [7.264, 2.559, 22.254], [2.621, 2.51, 18.409], [5.59, 10.441, 19.072], [9.014, 6.519, 22.639], [3.756, 6.262, 18.362], [0.853, 1.723, 18.641], [9.039, 0.244, 19.012], [5.44, 8.761, 15.393], [3.872, 4.611, 16.976], [2.018, 3.712, 22.679], [7.268, 1.307, 20.668], [7.746, 9.313, 15.409], [3.772, 6.561, 20.673], [0.257, 1.31, 20.673], [0.871, 7.8, 14.899], [5.517, 5.15, 21.155], [0.262, 9.282, 20.873], [7.267, 6.56, 20.676], [1.631, 10.409, 19.091], [3.763, 9.281, 20.866], [9.012, 3.71, 22.687], [8.918, 3.89, 16.578], [2.043, 3.742, 16.37], [3.766, 7.812, 22.26], [10.01, 6.204, 14.689], [0.264, 7.815, 22.267], [9.014, 5.151, 21.163], [6.865, 0.184, 16.833], [5.516, 1.267, 22.619], [7.264, 7.812, 22.263], [3.763, 1.306, 20.667], [9.287, 7.775, 18.735], [7.266, 9.279, 20.869], [5.516, 6.517, 22.633], [10.424, 9.412, 18.056], [0.263, 2.563, 22.257], [5.32, 2.48, 18.574], [5.515, 10.395, 21.15], [0.266, 6.562, 20.681], [9.012, 8.962, 22.691], [2.013, 10.398, 21.156], [5.512, 3.709, 22.68], [7.532, 6.587, 18.584], [0.562, 5.948, 12.756], [7.796, 2.984, 17.993], [9.034, 5.229, 19.06], [2.013, 1.271, 22.624], [9.013, 10.399, 21.157], [7.191, 1.193, 18.55], [2.017, 5.152, 21.157], [1.244, 7.82, 17.524], [9.01, 1.268, 22.63], [7.334, 5.352, 16.963], [5.578, 5.532, 18.923], [1.893, 7.652, 16.057], [10.158, 8.098, 11.64], [7.428, 1.806, 15.141], [8.443, 0.485, 13.245], [0.297, 3.359, 17.398], [7.315, 0.478, 14.291], [9.596, 10.155, 13.968], [0.618, 8.917, 13.185], [8.252, 7.373, 14.851], [7.319, 6.016, 15.218], [3.926, 2.134, 19.177], [3.378, 7.175, 15.929], [6.878, 8.1, 17.51], [8.505, 4.876, 14.813], [0.261, 1.102, 15.018], [10.103, 5.746, 16.661], [1.672, 4.976, 13.338]]}, "structure_after_r2SCAN": {"cell_angstrom": [10.5, 10.5, 28.0], "elements": "O Si O Si O O Si Si O Si O Si O O O O Si O O O O Si Si O O O Si O O O O O Si O O O O Si O O O O Si O O Si Si Si O O O Si O O Si O O O O O O Si Si O O O O O Si Si Si Si O O O O O Hf O Hf O Hf O O O O Hf O O O Hf O O O Hf Hf O O O O O Hf O O O Hf O O O O O Hf Hf Hf Hf Hf Hf O O Hf O O O O Hf Hf O Hf O O Hf O Hf O O O O Hf Hf Hf O O O O Be O Be Be O O O In O Be Be O O O In O Be", "tags": "11000111100000111010100001100110101010001001010000001100100111111111110012121112111122121221121111122122122212211212212221221212222211112212121111111111111111111", "positions_angstrom": [[1.844, -0.007, 13.227], [6.171, 2.704, 11.096], [5.775, 4.204, 5.57], [0.482, 7.724, 6.213], [7.397, 4.171, 7.58], [2.542, 3.654, 9.965], [5.628, 10.359, 10.854], [4.555, 7.801, 11.81], [7.101, 3.57, 12.117], [7.151, 4.893, 6.133], [1.87, 5.605, 8.448], [2.647, 4.184, 8.459], [4.549, 8.046, 6.471], [10.038, 4.964, 7.444], [6.915, 2.527, 9.659], [7.292, 5.139, 10.059], [6.45, 6.478, 9.8], [0.224, 9.252, 5.669], [7.571, 7.665, 9.741], [6.677, 8.81, 7.584], [5.786, 1.241, 11.639], [1.114, 0.074, 6.121], [10.056, 5.0, 5.813], [2.691, 8.866, 8.374], [0.391, 0.531, 7.49], [2.868, 4.352, 12.529], [3.322, 3.402, 11.356], [0.072, 7.45, 7.789], [1.223, 1.496, 5.34], [10.281, 5.91, 9.977], [0.586, 1.846, 11.933], [8.544, 4.627, 5.309], [2.985, 9.4, 9.876], [0.797, 4.043, 5.333], [3.151, 1.831, 11.768], [3.434, 2.932, 5.624], [6.912, 10.173, 9.905], [5.918, 7.465, 7.102], [4.088, 4.281, 7.723], [10.306, 6.548, 5.331], [4.112, 7.343, 13.29], [8.363, 1.619, 7.674], [0.286, 5.98, 8.469], [9.367, 3.546, 10.913], [2.669, 10.062, 6.175], [8.127, 4.515, 11.306], [9.507, 0.617, 8.297], [7.537, 9.067, 8.93], [5.611, 6.534, 8.394], [2.092, 7.518, 6.161], [8.942, 9.605, 8.402], [4.738, 3.371, 6.527], [8.577, 1.192, 11.938], [9.929, 1.26, 9.697], [7.131, 2.637, 8.064], [1.788, 3.089, 7.586], [8.718, 5.834, 12.065], [5.706, 2.26, 7.297], [6.842, 6.506, 6.165], [5.815, 5.961, 14.87], [4.345, 10.282, 9.855], [9.677, 1.958, 11.107], [4.747, 7.143, 14.792], [5.416, 6.683, 11.032], [4.859, 3.598, 10.933], [3.214, 8.16, 10.938], [5.466, 9.148, 11.923], [1.835, 10.325, 10.578], [1.883, 0.876, 11.843], [10.138, 6.43, 11.479], [1.808, 2.898, 5.949], [3.081, 8.616, 6.809], [0.593, 0.409, 16.83], [2.09, 8.741, 22.502], [9.067, 2.043, 15.231], [5.59, 8.739, 22.498], [4.165, 7.935, 18.189], [0.259, 6.095, 18.332], [2.081, 5.232, 18.776], [3.841, 2.342, 22.064], [6.523, 2.689, 15.522], [5.42, 9.084, 17.267], [9.372, 9.127, 16.325], [1.339, 4.761, 14.792], [3.843, 3.811, 20.673], [7.342, 3.81, 20.682], [5.88, 3.667, 17.026], [2.099, 6.298, 22.446], [2.08, 2.071, 15.153], [0.34, 3.814, 20.686], [7.339, 2.337, 22.069], [2.679, 2.293, 18.255], [5.667, 10.232, 18.9], [9.089, 6.297, 22.454], [3.838, 6.056, 18.19], [0.902, 1.502, 18.445], [9.124, 0.04, 18.83], [5.494, 8.571, 15.238], [3.965, 4.407, 16.814], [2.094, 3.49, 22.494], [7.344, 1.085, 20.482], [7.815, 9.144, 15.235], [3.848, 6.339, 20.488], [0.332, 1.088, 20.488], [0.962, 7.637, 14.76], [5.593, 4.928, 20.97], [0.338, 9.06, 20.688], [7.343, 6.338, 20.491], [1.692, 10.195, 18.907], [3.839, 9.059, 20.681], [9.088, 3.488, 22.502], [8.982, 3.7, 16.403], [2.125, 3.57, 16.247], [3.841, 7.59, 22.075], [10.026, 6.064, 14.556], [0.34, 7.593, 22.082], [9.09, 4.929, 20.978], [6.951, -0.043, 16.679], [5.591, 1.045, 22.434], [7.34, 7.59, 22.078], [3.839, 1.084, 20.482], [9.362, 7.564, 18.581], [7.342, 9.057, 20.684], [5.592, 6.295, 22.448], [10.494, 9.186, 17.874], [0.338, 2.341, 22.072], [5.383, 2.249, 18.387], [5.591, 10.173, 20.965], [0.342, 6.34, 20.496], [9.088, 8.74, 22.506], [2.088, 10.176, 20.971], [5.588, 3.487, 22.495], [7.598, 6.376, 18.402], [0.609, 5.819, 12.658], [7.852, 2.779, 17.806], [9.098, 5.008, 18.88], [2.088, 1.049, 22.439], [9.088, 10.177, 20.972], [7.26, 0.983, 18.367], [2.093, 4.93, 20.972], [1.32, 7.595, 17.371], [9.086, 1.046, 22.445], [7.382, 5.156, 16.772], [5.66, 5.31, 18.754], [1.97, 7.444, 15.915], [10.252, 8.015, 11.549], [7.506, 1.661, 14.922], [8.502, 0.337, 13.128], [0.354, 3.166, 17.235], [7.348, 0.315, 14.136], [9.633, 9.977, 13.821], [0.73, 8.804, 13.087], [8.275, 7.189, 14.713], [7.364, 5.824, 15.041], [3.994, 1.9, 18.996], [3.454, 6.958, 15.827], [6.927, 7.894, 17.366], [8.572, 4.689, 14.639], [0.354, 0.96, 14.836], [10.117, 5.571, 16.51], [1.74, 4.904, 13.284]]}, "run_times": ["melt and quench of 2 cells with the learned potential PET-MAD, 64 runs (161 atoms): 4,097 to 6,039 s each on 4 vCPUs (AMD EPYC).", "r²SCAN relaxation, 128 runs (161 atoms): 120 to 942 s each on 16 vCPUs (AMD EPYC, Intel Xeon).", "HSE06 single point, 4 runs (161 atoms): 430 to 622 s each on 16 vCPUs (AMD EPYC)."]}